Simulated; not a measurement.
{"conductor": "NiSi (MnP type)", "space_group": "Pnma", "boundary": "(011) twin boundary", "disorientation_deg": 62, "guest": "Co in place of Ni", "series": ["The resistance that guests add to the (011) twin boundary of NiSi (MnP type)", "The resistance that Co adds to conductors' grain boundaries"], "method": "Landauer transmission at zero bias between two semi-infinite perfect crystals, from plane-wave PAW DFT in our DFT code, in r²SCAN, PBEsol and LAK (the meta-GGA of Lebeda, Aschebrock and Kümmel), all on one structure. The junction's potential comes from a slab of 140 atoms, with about 15 Å or more of each crystal, k-points that span 38 Å or more, a Gaussian smearing of 0.1 eV and no search for lower electronic states. Each crystal's potential comes from a bulk run of its own. The plane waves fade out smoothly around 510 eV in r²SCAN, 390 eV in PBEsol and 570 eV in LAK. The conductance per area, G, is averaged over the electrons' energies at 300 K, with the atoms at rest, and is summed over 988 inequivalent k-points in r²SCAN, which the program refined. With G₁ and G₂ the perfect crystals' ballistic conductances, the specific resistance is 1/G − (1/G₁ + 1/G₂)/2, a formula that takes the arriving electrons' directions to be randomised. 1 fΩ m² is 10⁻¹⁵ Ω m². Those sizes and methods are of the cell with 3.01 guests per nm². The clean boundary has the same cutoffs, in its own repeat.", "structure_found_by": "The clean boundary is flat, ordered and at 0 K. 854 trials on interatomic potentials, ranked by the learned potential PET-MAD, proposed its forms, at the crystal's own composition. r²SCAN relaxed the best in a periodic bicrystal, whose boundaries are about 14 Å apart, and this is the lowest that ended soundly, or the simplest that ties with it. It was then set between two perfect crystals at r²SCAN's lattice, which were held at the offset of that bicrystal's grains, and r²SCAN relaxed the 20 Å between them again, in a slab with about 7 Å or more of each. At 1.51 guests per nm², a learned potential proposed the guest's sites, r²SCAN relaxed 4 of them, and the lowest sound one was taken. Each denser cell starts from that site in a smaller repeat, with no new search, so it needn't be the lowest form at its coverage, and whether it would form wasn't calculated. Every cell was relaxed as a bicrystal with guests at one of its two boundaries, whose grains could part and slide, and then between perfect crystals as the clean one was. The guests are an ordered array, and not a random one. The dilute guest had no moment over 0.1 μB, so no cell has spin.", "tests": "On 15 ordered grain boundaries in 11 conductors, 25 Å of each crystal in the slab changed the resistance by at most 0.5%. Relaxing a region about 10 Å thicker around each of those boundaries changed its resistance by at most 2%. As a second code, SIESTA with TBtrans repeated 200 of our smaller ordered boundaries in PBEsol, on the same structures and by the same formula. Of those, 95 had a guest, and 183 were drawn at random. It gave no result on 2 more. Our DFT code's whole resistance differed from SIESTA's by a median 1.3%, and by at most 20%. In seven null tests, in which the guest was the host's own atom in a shaken supercell, the resistance came within 1.5% of the clean boundary's, and our margin for a real change is twice that. Without the refined run, what the guests add in the main method moved by a median 0.2% of the clean boundary's resistance, and by at most 3%, in 51 cells of 19 cases. A null test at copper's coherent twin was then 3.6% off, so without that run the margin is 7% at a boundary that reflects under a tenth.", "lab_check": "We found no usable measurement of what a known amount of an impurity adds to a boundary's resistance. On elemental metals' clean boundaries this method missed its lab check, as in earlier studies, since real polycrystals resisted up to several times as much.", "the_dilute_site": {"about": "A negative energy favours the boundary over the guest's lowest such site in the bulk. In 20 tests, twice the area moved such an energy by about 0.04 eV on average (3 to 6% of the mean size), and by 0.2 eV at most. The lab check above isn't of these energies.", "sort": "in place of Ni", "distance_from_the_boundary's_plane_A": 0.0, "segregation_energy_eV": {"r²SCAN": -0.02, "PBEsol": -0.02, "RPBE": -0.02}}, "by_coverage": [{"guests_per_nm2": 1.51, "guests'_spacing_along_their_rows_and_between_those_A": [8.3, 8.0], "doubts": ["Some of these results are doubtful; see the notes after them."], "results": {"r²SCAN": {"specific_resistance_fOhm_m2": 2.24, "conductance_per_fOhm_m2": 0.2488, "perfect_crystal's_ballistic_conductance_per_fOhm_m2": 0.563, "percent_of_channels_reflected": 55.8, "program's_estimate_of_the_k_sum's_error_in_the_conductance_percent": 0.7}, "PBEsol": {"specific_resistance_fOhm_m2": 2.12, "conductance_per_fOhm_m2": 0.2582, "perfect_crystal's_ballistic_conductance_per_fOhm_m2": 0.57, "percent_of_channels_reflected": 54.7, "program's_estimate_of_the_k_sum's_error_in_the_conductance_percent": 0.8}, "LAK": {"specific_resistance_fOhm_m2": 2.34, "conductance_per_fOhm_m2": 0.2424, "perfect_crystal's_ballistic_conductance_per_fOhm_m2": 0.559, "percent_of_channels_reflected": 56.7, "program's_estimate_of_the_k_sum's_error_in_the_conductance_percent": 0.8}}, "clean_boundary's_specific_resistance_fOhm_m2": {"r²SCAN": 1.84, "PBEsol": 1.78, "LAK": 1.89}, "added_resistance_fOhm_m2": {"r²SCAN": 0.4, "PBEsol": 0.34, "LAK": 0.45}, "added_as_percent_of_the_clean": {"r²SCAN": 22, "PBEsol": 19, "LAK": 24}, "agreement": "All 3 methods with a value have it raise the resistance, by 19% to 24%.", "in_r²SCAN": {"guest's_neighbours_within_1.25_times_its_shortest_bonds_A": {"Si": [2.22, 2.22, 2.29, 2.29, 2.33, 2.33], "Ni": [2.6, 2.64, 2.64]}, "widening_over_the_clean_boundary_A": -0.03, "grains'_slide_from_the_start_A": 0.0, "largest_change_in_a_distance_under_3.5_A_from_the_start_A": 0.01, "guest's_Bader_charge_e": -0.71}, "notes_on_the_results": {"doubts": ["In r²SCAN and PBEsol and LAK this cell or the clean one lacks the second, refined self-consistent run, so their difference is less sure."]}}, {"guests_per_nm2": 3.01, "guests'_spacing_along_their_rows_and_between_those_A": [5.1, 6.5], "doubts": ["Some of these results are doubtful; see the notes after them."], "results": {"r²SCAN": {"specific_resistance_fOhm_m2": 2.99, "conductance_per_fOhm_m2": 0.2099, "perfect_crystal's_ballistic_conductance_per_fOhm_m2": 0.563, "percent_of_channels_reflected": 62.7, "program's_estimate_of_the_k_sum's_error_in_the_conductance_percent": 0.7}, "PBEsol": {"specific_resistance_fOhm_m2": 2.79, "conductance_per_fOhm_m2": 0.2202, "perfect_crystal's_ballistic_conductance_per_fOhm_m2": 0.57, "percent_of_channels_reflected": 61.4, "program's_estimate_of_the_k_sum's_error_in_the_conductance_percent": 0.7}, "LAK": {"specific_resistance_fOhm_m2": 3.14, "conductance_per_fOhm_m2": 0.203, "perfect_crystal's_ballistic_conductance_per_fOhm_m2": 0.559, "percent_of_channels_reflected": 63.7, "program's_estimate_of_the_k_sum's_error_in_the_conductance_percent": 0.7}}, "clean_boundary's_specific_resistance_fOhm_m2": {"r²SCAN": 1.84, "PBEsol": 1.78, "LAK": 1.89}, "added_resistance_fOhm_m2": {"r²SCAN": 1.15, "PBEsol": 1.01, "LAK": 1.25}, "added_as_percent_of_the_clean": {"r²SCAN": 63, "PBEsol": 56, "LAK": 67}, "agreement": "All 3 methods with a value have it raise the resistance, by 56% to 67%.", "in_r²SCAN": {"guest's_neighbours_within_1.25_times_its_shortest_bonds_A": {"Si": [2.22, 2.22, 2.28, 2.28, 2.33, 2.33], "Ni": [2.6, 2.64, 2.64]}, "widening_over_the_clean_boundary_A": -0.05, "grains'_slide_from_the_start_A": 0.02, "largest_change_in_a_distance_under_3.5_A_from_the_start_A": 0.05, "guest's_Bader_charge_e": -0.71}, "notes_on_the_results": {"doubts": ["In r²SCAN and PBEsol and LAK this cell or the clean one lacks the second, refined self-consistent run, so their difference is less sure."]}}], "the_boundary": {"about": "In r²SCAN, for the clean boundary in the periodic bicrystal. A bond joins unlike atoms within 2.94 Å. An atom is disturbed if its neighbours lie, as a root mean square, over a tenth of the shortest bond from their places in either grain.", "lattice_constants_A": [5.111, 3.345, 5.569], "energy_J_m2": 0.279, "excess_volume_A3_per_A2": 0.04, "repeat's_area_A2": 33.2, "the_boundary's_plane_is": "a glide plane", "disturbed_atoms_per_nm2": 12.0, "net_bonds_missing_per_nm2": 0.0, "shortest_distances_A": {"bicrystal": {"Ni–Ni": 2.6, "Ni–Si": 2.22, "Si–Si": 2.59}, "bulk": {"Ni–Ni": 2.64, "Ni–Si": 2.26, "Si–Si": 2.65}}}, "structure_at_3.01_guests_per_nm2": {"guest's_place_among_the_atoms_between_counted_from_0": 29, "repeat_in_the_plane_A": [[5.111, 0.0, 0.0], [0.0, 6.4961, 0.0]], "lower_crystal": {"fills_the_heights_below_A": 4.315, "vectors_A": [[5.111, 0.0, 0.0], [0.0, 6.4961, 0.0], [0.0, 1.7221, 2.8673]], "atoms_A": [["Ni", 3.872, 1.156, 8.44], ["Ni", 6.349, 4.404, 8.44], ["Ni", 8.905, 3.82, 8.791], ["Ni", 6.428, 0.572, 8.791], ["Si", 4.747, 4.046, 6.704], ["Si", 5.474, 2.52, 9.571], ["Si", 8.03, 0.929, 10.527], ["Si", 7.302, 2.455, 7.66]]}, "atoms_between_A": [["Si", 2.921, 3.969, 4.793], ["Si", 2.189, 0.72, 4.793], ["Ni", 3.871, 5.915, 5.58], ["Ni", 1.239, 2.668, 5.578], ["Ni", 3.795, 2.081, 5.917], ["Ni", 1.316, 5.329, 5.919], ["Si", 0.366, 0.782, 6.698], ["Si", 4.746, 4.028, 6.701], ["Si", 2.192, 2.427, 7.661], ["Si", 2.919, 5.671, 7.662], ["Ni", 3.873, 1.123, 8.431], ["Ni", 1.239, 4.374, 8.439], ["Ni", 1.315, 0.544, 8.781], ["Ni", 3.797, 3.789, 8.783], ["Si", 0.367, 2.49, 9.578], ["Si", 4.742, 5.741, 9.581], ["Si", 2.904, 0.9, 10.519], ["Si", 2.217, 4.147, 10.523], ["Ni", 1.242, 6.072, 11.287], ["Ni", 3.873, 2.826, 11.295], ["Ni", 1.338, 2.275, 11.679], ["Ni", 3.779, 5.537, 11.689], ["Si", 0.293, 4.198, 12.399], ["Si", 4.825, 0.948, 12.42], ["Si", 2.171, 5.711, 13.411], ["Si", 2.965, 2.43, 13.415], ["Ni", 3.832, 4.369, 14.342], ["Ni", 1.276, 1.129, 14.343], ["Ni", 1.276, 3.731, 14.345], ["Co", 3.831, 0.475, 14.345], ["Si", 4.698, 2.431, 15.272], ["Si", 0.381, 5.712, 15.276], ["Si", 2.838, 0.954, 16.268], ["Si", 2.26, 4.205, 16.288], ["Ni", 3.885, 5.544, 16.998], ["Ni", 1.215, 2.282, 17.008], ["Ni", 3.79, 2.833, 17.391], ["Ni", 1.31, 6.079, 17.4], ["Si", 0.335, 4.154, 18.163], ["Si", 4.76, 0.907, 18.167], ["Si", 2.922, 5.751, 19.106], ["Si", 2.185, 2.5, 19.109], ["Ni", 3.866, 3.799, 19.903], ["Ni", 1.238, 0.554, 19.906], ["Ni", 1.314, 4.385, 20.247], ["Ni", 3.791, 1.133, 20.255], ["Si", 4.744, 5.682, 21.024], ["Si", 0.36, 2.438, 21.025], ["Si", 2.186, 0.795, 21.988], ["Si", 2.917, 4.041, 21.986], ["Ni", 1.237, 5.342, 22.767], ["Ni", 3.869, 2.094, 22.769], ["Ni", 1.313, 2.682, 23.107], ["Ni", 3.792, 5.929, 23.105], ["Si", 4.743, 3.982, 23.893], ["Si", 0.363, 0.734, 23.893]], "upper_crystal": {"fills_the_heights_above_A": 24.371, "vectors_A": [[-5.111, 0.0, 0.0], [0.0, -6.4961, 0.0], [0.0, -1.7221, 2.8673]], "atoms_A": [["Ni", 1.236, 5.362, 22.762], ["Ni", -1.242, 2.114, 22.762], ["Ni", -3.797, 2.697, 23.113], ["Ni", -1.32, 5.945, 23.113], ["Si", 0.361, 2.471, 21.026], ["Si", -0.367, 3.997, 23.893], ["Si", -2.922, 5.588, 24.849], ["Si", -2.195, 4.062, 21.982]]}}, "notes_on_the_results": {"doubts": ["In r²SCAN the guest hardly binds to this boundary, if at all, so it wouldn't gather there. Its site lies 0.0 Å from the plane."]}, "run_times": ["r²SCAN relaxation between two leads, in our DFT code (96 atoms): 15 s on one H200.", "r²SCAN relaxation of a bicrystal and its third vector, in our DFT code, 4 runs (80 to 160 atoms): 42 to 192 s each on 32 vCPUs (AMD EPYC 9755).", "r²SCAN relaxation between two leads, in our DFT code (192 atoms): 501 s on 32 vCPUs (AMD EPYC 9755).", "r²SCAN transmission in our DFT code, 2 runs (140 to 280 atoms): 2,114 to 4,325 s each on 32 vCPUs (AMD EPYC).", "PBEsol transmission in our DFT code, 2 runs (140 to 280 atoms): 1,298 to 7,038 s each on 32 vCPUs (AMD EPYC 9755, Intel Xeon).", "LAK transmission in our DFT code, in which at least one calculation stopped for want of memory (280 atoms): 724 s on 32 vCPUs (AMD EPYC 9755).", "LAK transmission in our DFT code, 2 runs (140 to 280 atoms): 76 to 432 s each on one H100.", "r²SCAN transmission in our DFT code (140 atoms): 69 s on one H100.", "r²SCAN relaxation between two leads, in our DFT code (96 atoms): 18 s on one H100.", "PBEsol transmission in our DFT code (140 atoms): 118 s on one H100.", "LAK transmission in our DFT code (140 atoms): 3,239 s on 32 vCPUs (Intel Xeon)."]}